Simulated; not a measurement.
{"formula": "BaGeSi3O9", "space_group": "P-6c2", "property": "point defect", "of": {"defect": "interstitial H"}, "method": {"name": "r²SCAN supercell at one k-point, searched from several starting structures in PBEsol, corrected for its size, and set against HSE06's band edges", "program": "VASP 6.6.1, with our DFT code for the band edges and the permittivity, and pydefect 0.10.1 for the correction", "known_error": "Hydrogen's levels were 0.07 eV from measured ones on average in eight semiconductors, though in wide gaps it came out deep where a shallow state is also seen; formation energies were 0.5 eV off for Schottky and Frenkel pairs, nearly all in halides, and a like calculation of neutral oxygen vacancies was 0.8 eV off."}, "notes": ["Charges from +1 to −1 were calculated, in a supercell of 84 atoms whose images lie 9.6 Å apart. There, at one mean-value k-point, away from Γ, VASP relaxed twelve defect structures with PBEsol, and then, with r²SCAN, the best at each charge that the defect held. A relaxation stops, often at its first step in the second functional, once it is predicted to gain under 4 meV more in the first or 8 meV in the second, and that gain is counted. One that runs out of steps may have up to 50 meV left. The size correction (after Kumagai and Oba) uses a static permittivity of 7.6 to 8.5 by axis.", "Only its likeliest places were calculated, so a lower one may have been missed. Only the nearest neighbours are listed, so longer bonds may be left out. HSE06 often makes so wide a gap too narrow, by a few tenths of an eV or, in the widest, by over 2 eV, so levels may lie further from one edge or both than is given, and one just inside the true gap may be missed. The edges' error also passes into the formation energies of charged states, and of those with a shallow or localised carrier.", "The remaining notes are on the crystal's structure and ground state.", "The gap in r²SCAN is typically 20 to 30% too narrow, by our tests."], "values": {"host_band_gap_eV": 6.0, "stable_charges": [1, -1], "transition_levels": [{"charges": "+1/-1", "above_valence_band_eV": 4.26, "below_conduction_band_eV": 1.74}], "formation_energy_with_fermi_level_at_valence_band_top_eV": {"+1": -1.78, "0": 3.32, "-1": 6.74}, "formation_energy_with_fermi_level_in_mid_gap_eV": 1.22, "growth_for_these_energies": {"favours_the_defect": "most", "chemical_potentials_from_elements_at_0_K_eV": {"H": -0.71}, "in_equilibrium_with": ["H₂ gas at 1000 K and 1 bar"]}}, "structure": {"cell": {"a": 6.599, "c": 9.572}, "sites": [["Ba", "2a", 0, 0, 0], ["Ge", "2c", "1/3", "2/3", 0], ["Si", "6k", 0.4529, 0.039, 0.25], ["O", "6k", 0.4075, 0.2635, 0.25], ["O", "12l", 0.1013, 0.4281, 0.1097]], "relaxed_in": "r²SCAN", "starting_structure": "a calculated one from the Materials Cloud three-dimensional crystals database, as copied in the data set Massive Atomic Diversity"}, "ground_state": {"method": "r²SCAN", "program": "our DFT code", "energy_above_hull_meV_per_atom": 0, "magnetic_order": "none"}, "notes_on_the_results": {"notes": ["Aligned by the mean electrostatic potential, HSE06's valence-band top lies 0.86 eV below r²SCAN's, and its conduction-band bottom 0.33 eV above r²SCAN's, whose gap is 4.80 eV with the supercell's settings. Unless it is said below, a deep level stays put while those edges move, so its depth changes by that edge's shift.", "The level (+1/−1) takes more than one electron at once (negative U), and there the charge 0 lies 0.84 eV higher.", "At a charge of +1, it has 1 O at 1.00 Å. At a charge of −1, it has 1 Si at 1.58 Å.", "H₂ is taken as no richer than at 1000 K and 1 bar, and all else is at 0 K. Steam and hydrogen's other gaseous compounds are counted only as solids at 0 K, so in a crystal that hydrogen reduces easily the true formation energy is higher. With the Fermi level less than 1.78 eV above the valence-band top its energy is below zero, so it would form until it had pushed the Fermi level back."]}, "run_times": {"this_property": ["Our DFT code, r²SCAN single point (28 atoms, 48 k-points): 13 s on 4 vCPUs (AMD EPYC).", "Our DFT code, HSE06 single point with band energies (28 atoms, 18 k-points, bands at 1 k-point): 77 s on 16 vCPUs (AMD EPYC).", "Our DFT code, r²SCAN single point with band energies (28 atoms, 75 k-points, bands at 4 k-points): 19 s on 4 vCPUs (AMD EPYC).", "Our DFT code, r²SCAN DFPT Γ-point phonons, permittivity and Born charges with their ground state (28 atoms, 48 k-points, further k-points of its own for the field's response): 85 s on 16 vCPUs (AMD EPYC).", "pydefect, finite-size charge corrections, 12 runs: 2 to 3 s each on 4 vCPUs (AMD EPYC), summing to 27 s.", "Its runs, timed or not, include those on the perfect crystal, and any on an element, but not those behind its hull of competing phases."]}}